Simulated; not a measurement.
{"formula": "Ni12Zn3Al", "space_group": "P4/mmm", "property": "electric field gradients and quadrupole couplings", "method": {"name": "r²SCAN", "program": "our DFT code", "known_error": "In our tests on 74 crystals, none a known magnet or with a U, 83 quadrupole couplings lay typically 10% from the measured ones, but small ones can be far off, and in four salts with nearly degenerate d orbitals Fe's Mössbauer splittings were mostly 1.6 to 3 times too large."}, "notes": ["The gradients are for atoms at rest. Vzz is the tensor's principal value of largest size. A coupling is the size of eQVzz/h, for the isotope's tabulated quadrupole moment Q (Stone, IAEA, INDC(NDS)-0833, 2021). A site's number counts its element's sites in the structure's order.", "The gradients are those of the magnetic state, whose order, uneven filling of the orbitals or slight distortion can give a site a gradient or an asymmetry that the structure's symmetry forbids. Where it makes a site's atoms differ, the largest is given. An NQR line leaves out the hyperfine field of that order, which would split it.", "The remaining notes are on the crystal's structure and ground state.", "r²SCAN can give a metal moments that are too large, or that the real one lacks, and can choose the wrong order."], "caution": "Some of these results are doubtful; see the notes after them.", "values": {"sites": {"Ni1": {"Vzz_1e21_V_per_m2": -0.67, "asymmetry": 0.0, "isotope": "61Ni", "quadrupole_coupling_size_MHz": 2.63, "highest_NQR_line_MHz": 1.32}, "Ni2": {"Vzz_1e21_V_per_m2": -1.56, "asymmetry": 0.0, "isotope": "61Ni", "quadrupole_coupling_size_MHz": 6.13, "highest_NQR_line_MHz": 3.06}, "Ni3": {"Vzz_1e21_V_per_m2": -0.13, "asymmetry": 0.0, "isotope": "61Ni", "quadrupole_coupling_size_MHz": 0.493, "highest_NQR_line_MHz": 0.247}, "Ni4": {"Vzz_1e21_V_per_m2": -0.51, "asymmetry": 0.21, "isotope": "61Ni", "quadrupole_coupling_size_MHz": 1.98, "highest_NQR_line_MHz": 0.998}, "Ni5": {"Vzz_1e21_V_per_m2": -0.76, "asymmetry": 0.09, "isotope": "61Ni", "quadrupole_coupling_size_MHz": 2.99, "highest_NQR_line_MHz": 1.5}, "Zn1": {"Vzz_1e21_V_per_m2": 0.02}, "Zn2": {"Vzz_1e21_V_per_m2": 0.19, "asymmetry": 0.0, "isotope": "67Zn", "quadrupole_coupling_size_MHz": 0.557, "highest_NQR_line_MHz": 0.167}, "Al": {"Vzz_1e21_V_per_m2": -0.17, "asymmetry": 0.0, "Vzz_axis": "along c", "isotope": "27Al", "quadrupole_coupling_size_MHz": 0.59, "highest_NQR_line_MHz": 0.177}}}, "structure": {"cell": {"a": 3.531, "c": 14.127}, "sites": [["Ni", "1a", 0, 0, 0], ["Ni", "1b", 0, 0, 0.5], ["Ni", "2g", 0, 0, 0.2504], ["Ni", "4i", 0, 0.5, 0.1251], ["Ni", "4i", 0, 0.5, 0.3756], ["Zn", "1c", 0.5, 0.5, 0], ["Zn", "2h", 0.5, 0.5, 0.2499], ["Al", "1d", 0.5, 0.5, 0.5]], "relaxed_in": "r²SCAN", "starting_structure": "a calculated one from the Alexandria database"}, "ground_state": {"method": "r²SCAN", "program": "our DFT code", "energy_above_hull_meV_per_atom": 17, "magnetic_order": "ferromagnetic"}, "notes_on_the_results": {"notes": ["By Löwdin's projections, Al's p orbital along the axis of Vzz holds 0.91 electrons, and the two across it 0.86 each on average. These counts move charge from anions to cations, so they compare only between sites with like neighbours, and to about 0.03 electron. In our tests an imbalance of under 0.2 electron followed the gradient poorly.", "The gradient at Ni1, Ni2, Ni3, Ni4 and Ni5 is less sure than the known error says. In our repeats of gradients over 0.3 × 10²¹ V/m² that passed our other checks, our DFT code's and VASP's sizes differed by over a quarter at 17 of 48 sites of Ni and 12 of 44 of Ir, against 4% of all others.", "At Ni1, Ni2, Ni3, Ni4, Ni5, Zn1 and Zn2, a coarser mesh of k-points may change the gradient by up to a quarter, or by 0.04 × 10²¹ V/m² where it is small.", "At Zn1 the asymmetry comes out as 0.00, and 67Zn's coupling and highest NQR line as 0.053 and 0.016 MHz. Only Vzz is given as a value, and it shows only that the gradient is near zero, since in a metal so small a one may be mostly the k-mesh's noise."]}, "run_times": {"this_property": ["Our DFT code, r²SCAN single point with electric field gradients, 2 runs (16 atoms, spin-polarised): 40 s (484 k-points) and 60 s (1,014 k-points) on 16 vCPUs (AMD EPYC).", "Our DFT code, r²SCAN single point (16 atoms, 1,176 k-points, spin-polarised): 88 s on 16 vCPUs (AMD EPYC).", "Together these used 50 vCPU-minutes."]}}